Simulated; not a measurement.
{"formula": "B2S2O9", "space_group": "C2", "property": "surface energy and band edges", "of": {"face": "(0 0 1)", "termination": "O, with SO at 1.24 Å beneath it as cut"}, "method": {"name": "r²SCAN+rVV10 on a slab, with HSE06 for the band edges that are marked so", "program": "dft", "known_error": "In our tests on ten faces, ionisation energies were on average 0.4 eV off in HSE06 and 0.8 in r²SCAN, and up to 1.1 and 1.7 too low (MgO), and seven faces' affinities 0.3 and 0.4 eV off on average, and up to 0.9 and 1.2; the surface energy is untested."}, "notes": ["Layers, chains or molecules can stay where the learned potential left them, with forces under the limit, so the outer atoms' moves are unsure.", "The cut breaks no bond between nearest neighbours.", "The slab is bare and stoichiometric. A learned potential (PET-OMat) chose its cut and starting positions, from which r²SCAN+rVV10 relaxed it, with its middle held. A reconstruction may have been missed.", "The remaining notes are on the crystal's structure and ground state.", "The gap in r²SCAN+rVV10 is typically 20 to 30% too narrow, by our tests."], "caution": "Some of these results are doubtful; see the notes after them.", "structure": {"cell": {"a": 7.769, "b": 4.151, "c": 8.459, "beta": 95.16}, "sites": [["B", "4c", 0.0019, 0, 0.8536], ["S", "4c", 0.1679, 0.4986, 0.7291], ["O", "2a", 0, 0.8552, 0], ["O", "4c", 0.0361, 0.7659, 0.7253], ["O", "4c", 0.1321, 0.2671, 0.8615], ["O", "4c", 0.166, 0.1614, 0.208], ["O", "4c", 0.1685, 0.3501, 0.5798]], "relaxed_in": "r²SCAN+rVV10", "starting_structure": "a calculated one from the Materials Project", "slab": {"atoms": 39, "thickness_A": 25.3, "surface_cell": {"a": 4.15, "b": 4.4, "gamma": 118.1}}}, "values": {"surface_energy_J_per_m2": 0.12, "cleavage_energy_meV_per_A2": 15.6, "ionisation_energy_eV": 9.87, "electron_affinity_eV": 2.16, "ionisation_energy_hse06_eV": 10.78, "electron_affinity_hse06_eV": 1.68, "gap_at_face_eV": 7.7, "tensile_surface_stress_averaged_over_directions_N_per_m": 0.2, "outer_atoms_move_out_from_slab_middle_A": {"O": 0.02}}, "ground_state": {"method": "r²SCAN+rVV10", "program": "dft", "energy_above_hull_meV_per_atom": 0, "magnetic_order": "none"}, "notes_on_the_results": {"notes": ["The gap is wider than any in our tests, so the band edges may be off by more than in those."]}, "run_times": {"this_property": ["The learned potential PET-OMat, first guess at the structure, which DFT may not use (13 atoms): 17 s on 4 vCPUs (AMD EPYC).", "The learned potential PET-OMat, screening and relaxations of candidate slabs (at most 128 atoms, 14 faces): 5.1 min on 16 vCPUs (Intel Xeon).", "r²SCAN+rVV10 relaxation in a fixed cell (26 atoms, 16 k-points, cell with vacuum, 4 steps): 15 s on 4 vCPUs (Intel Xeon 6975P-C).", "r²SCAN+rVV10 relaxation in a fixed cell (39 atoms, 16 k-points, cell with vacuum, 5 steps): 26 s on 16 vCPUs (Intel Xeon).", "r²SCAN+rVV10 single point, 3 runs: from 11 s (26 atoms, 25 k-points, cell with vacuum) to 18 s (26 atoms, 9 k-points, cell with vacuum) on 4 vCPUs, summing to 41 s.", "r²SCAN+rVV10 single point (39 atoms, 25 k-points, cell with vacuum): 7 s on 16 vCPUs (AMD EPYC).", "r²SCAN+rVV10 single point with band energies (39 atoms, 25 k-points, bands at 34 k-points, cell with vacuum): 63 s on 16 vCPUs (Intel Xeon).", "r²SCAN+rVV10 single point with band energies (13 atoms, 50 k-points, bands at 1 k-point): 14 s on 4 vCPUs (Intel Xeon).", "HSE06 single point with band energies (13 atoms, 50 k-points, bands at 3 k-points): 21 s on 16 vCPUs (Intel Xeon).", "HSE06 single point (26 atoms, 9 k-points, cell with vacuum): 10 s on 16 vCPUs (AMD EPYC).", "Together these used 2.0 vCPU-hours."]}}